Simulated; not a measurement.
{"step": "SiI* + H* → HI* + Si*", "face": "Mo₅Si₃(110)", "about": "Part of a network of reactions for the thermal atomic layer deposition of Mo5Si3 on itself. The slab was cut from the crystal at rev-vdW-DF2's lattice (a = 9.661, c = 4.905 Å), and is 6.8 Å thick, with its lowest 39% of atoms held and Si outermost. In rev-vdW-DF2 it had the lowest surface energy of 18 endings of 3 low-index faces that aren't polar, each in its smallest cell, at chemical potentials midway between those of the film's equilibria with its two neighbouring solids. In rev-vdW-DF2's tests of this slab with Cl, CO and an adatom, a finer k-mesh than the energies' moved an energy of adsorption by up to 0.01 eV (0.7%), a wider cell (where the site was the same) by 0.010 eV (0.5%), and more held layers by 0.11 eV (5.8%), where the percentages are of those energies' mean size.", "method": "Plane-wave PAW DFT in our DFT code. rev-vdW-DF2 made the structures and vibrations, from starts that learned potentials proposed, and r²SCAN+rVV10, optB88-vdW and RPBE are single points on those structures. optB88-vdW is close kin to rev-vdW-DF2, so their agreement shows little, and RPBE has no dispersion, so it binds large fragments too weakly. A star marks what is adsorbed. Each fragment is alone in its cell on a clean face, where a film that grows is crowded and rough. Energies are electronic, with no zero-point energy unless they say so. The slab is Mo30Si24, with its lowest 21 atoms held, in a cell of 1.01 nm² by 25 Å, with a dipole correction. Its k-mesh is 2×2 shifted for structures and 3×3 for energies, which are extrapolated from a Gaussian smearing of 0.2 eV. Each energy had a search for lower electronic states. rev-vdW-DF2's also tested for a magnet, and the other methods have spin only where it found one. Wavenumbers are with the slab held still, so by the reduced mass the stretch of a bond to one of its atoms is too low, by up to about half where that atom is much the lighter. Reactants and products are each at their lowest found, and apart, from runs that aren't among those timed here. Atoms count as bonded within 1.22 times the sum of their covalent radii plus 0.1 Å, and hollows of different stacking aren't told apart.", "search": "The learned potential PET-MAD began 36 scans and 80 guesses with the bonds half made, and refined the lowest, which it also tried at 24 other places. Another learned potential climbed from 32 copies of the lowest tops. DFT tried 2 of the lowest paths, and a lower one may exist. Moves between sites and conformers are taken to be faster than the step. One calculator jumped between all these structures, which is the likely cause of any warning on its trajectory's energy.", "known_errors": ["Against 15 barriers of small molecules on Ru, Rh, Ir and NiAl, derived from measurements (three are those of functionals that match molecular beams, one of them RPBE), the mean absolute error was 0.41 eV (46% of the mean size) in rev-vdW-DF2, 0.50 (55%) in r²SCAN+rVV10, 0.35 (39%) in optB88-vdW and 0.16 (18%) in RPBE. On average rev-vdW-DF2 put the 7 from the gas 0.56 eV (77%) too low, the 5 splittings on the surface 0.29 eV (31%) too low and the 3 recombinations 0.28 eV (22%) too high. In rev-vdW-DF2, 29 differences between them of over 0.2 eV (0.87 on average) were 58% off, and 86% had the right sign. So rev-vdW-DF2 missed our pass mark (0.2 eV and 25%, with differences under 50% off and 85% right in sign). RPBE met it. Trends between faces are barely tested. No measured case had a halogen, a precursor or a large ligand, or was on Mo or a silicide.", "A random 162 steps were searched again on PET-MAD alone, about three times as hard and from another seed. In rev-vdW-DF2 its top was over 0.1 eV lower (about 14% of a typical barrier) in 24, and that much higher in 11. Only 10 of the lower ones were converged saddles that lead to the products, and those were at most 0.5 eV lower.", "As a test of the program alone, VASP made r²SCAN+rVV10 single points on the same structures for 1099 steps of smaller fragments without spin. Its barriers differed from our DFT code's by a mean 0.004 eV (0.6% of their mean size), and by at most 0.03."], "outcome": "The top is a saddle that was converged on DFT's forces, with a negative curvature along its mode. DFT relaxations from its two sides gave the structures before and after it. Those could stop at 0.05 eV/Å, so either may be a shelf and no true minimum.", "top_above_the_reactants_eV": {"rev-vdW-DF2": 1.86, "r²SCAN+rVV10": 2.11, "optB88-vdW": 1.85, "RPBE": 1.91, "range": "0.26 eV, 13% of their mean size (0.26 eV without RPBE)"}, "reaction_energy_eV": {"rev-vdW-DF2": 1.59, "r²SCAN+rVV10": 1.69, "optB88-vdW": 1.71, "RPBE": 1.75, "range": "0.16 eV, 9% of their mean size (0.12 eV without RPBE)", "signs": "agree"}, "rates": {"about": "By transition-state theory, at kT/h over the highest in free energy of the top and the two sides, with no tunnelling, diffusion or count of equivalent paths. Where two fragments meet, a constant is per site, and is to be multiplied by both coverages. The adsorbate's atoms vibrate harmonically on a rigid slab, with imaginary modes and those under 50 cm⁻¹ raised to that, which understates the entropy of what is loosely bound.", "°C": [200, 300, 400], "forward": {"rev-vdW-DF2_zero_point_change_to_the_top_eV": -0.09, "rev-vdW-DF2_prefactor_over_the_top_at_300_°C_per_s": "1.3e+13", "log10_rate_constant_per_s": {"rev-vdW-DF2": [-5.8, -2.4, 0.0], "r²SCAN+rVV10": [-8.5, -4.6, -1.9], "optB88-vdW": [-5.7, -2.3, 0.0], "RPBE": [-6.3, -2.9, -0.4], "range": [2.8, 2.3, 1.9], "range_without_RPBE": [2.8, 2.3, 1.9]}}, "backward": {"rev-vdW-DF2_zero_point_change_to_the_top_eV": -0.05, "rev-vdW-DF2_prefactor_over_the_top_at_300_°C_per_s": "7.8e+12", "log10_rate_constant_per_s": {"rev-vdW-DF2": [10.6, 11.0, 11.3], "r²SCAN+rVV10": [9.0, 9.7, 10.2], "optB88-vdW": [11.9, 12.1, 12.3], "RPBE": [11.7, 11.9, 12.1], "range": [2.9, 2.4, 2.1], "range_without_RPBE": [2.9, 2.4, 2.1]}}}, "in_rev-vdW-DF2": {"apart": {"SiI*": "Si to 2 Mo and 1 Si", "H*": "H to 2 Mo", "HI*": "I to 2 Mo", "Si*": "Si to 3 Mo and 3 Si"}, "along_the_path": {"before": {"eV_against_the_top_on_the_structures_mesh": -1.54, "parting_Si1–I2_Å": 2.45, "forming_I2–H3_Å": 3.76, "bonded": "Si to 2 Mo and 1 Si; H to 1 Si"}, "top": {"eV_against_the_top_on_the_structures_mesh": 0.0, "parting_Si1–I2_Å": 3.42, "forming_I2–H3_Å": 1.77, "bonded": "Si to 2 Mo and 1 Si"}, "after": {"eV_against_the_top_on_the_structures_mesh": -0.02, "parting_Si1–I2_Å": 3.83, "forming_I2–H3_Å": 1.68, "bonded": "Si to 2 Mo and 1 Si"}}, "at_the_top": {"bonds_to_the_slab_Å": {"Si1–Mo(s)": [2.46, 2.48], "Si1–Si(s)": [2.73]}, "own_bonds_Å": {"I2–H3": 1.77}, "bader_charge_e": -0.12, "bader_charges_e": {"Si1": 0.05, "I2": -0.12, "H3": -0.06}, "work_function_eV": {"clean": 4.92, "with_it": 5.2}, "d_band_centre_of_the_bonded_atoms_when_clean_eV": -0.32, "largest_move_of_a_slab_atom_Å": 0.13, "wavenumbers_cm-1": "59i 14 23 59 213 287 450 505 952", "structure_Å": "Si1 0.00 0.00 1.03; I2 0.89 -2.57 3.10; H3 -0.15 -3.14 1.78; Si(s) -1.39 1.37 -0.88; Mo(s) 1.39 0.72 -0.90; Mo(s) -0.56 -1.35 -0.96"}}, "run_times": ["a search for a fragment's poses with the learned potential PET-MAD (56 atoms): 132 s on 16 vCPUs (AMD EPYC).", "a search for a step's saddles with the learned potential PET-MAD (57 atoms): 1,143 s on 16 vCPUs (Intel Xeon).", "rev-vdW-DF2 search for a saddle and its ends in our DFT code, with the learned potential PET-MAD choosing the steps, 2 runs (57 atoms): 625 to 1,192 s each on 16 vCPUs (Intel Xeon).", "rev-vdW-DF2 relaxation of a slab in our DFT code (54 atoms): 20 s on 16 vCPUs (AMD EPYC).", "rev-vdW-DF2 single point on a slab in our DFT code, with a search for lower electronic states, 3 runs (54 to 57 atoms): 17 to 957 s each on 16 vCPUs (AMD EPYC, Intel Xeon).", "r²SCAN+rVV10 single point on a slab in our DFT code, with a search for lower electronic states, 2 runs (54 to 57 atoms): 51 to 108 s each on 16 vCPUs (AMD EPYC, Intel Xeon).", "optB88-vdW single point on a slab in our DFT code, with a search for lower electronic states, 2 runs (54 to 57 atoms): 41 to 43 s each on 16 vCPUs (Intel Xeon).", "RPBE single point on a slab in our DFT code, with a search for lower electronic states, 2 runs (54 to 57 atoms): 26 to 41 s each on 16 vCPUs (AMD EPYC, Intel Xeon).", "searches for saddles and their ends with a learned potential, and not DFT (57 atoms): 24 s on one shared H100.", "rev-vdW-DF2 force constants of an adsorbate by finite differences in our DFT code (57 atoms): 176 s on 16 vCPUs (AMD EPYC)."]}